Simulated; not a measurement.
{"formula": "MgB9N", "space_group": "R-3m", "property": "point defect", "of": {"defect": "S on N's site"}, "method": {"name": "HSE06 supercell at one k-point, with the atoms held where r²SCAN left them after a search in PBEsol, and corrected for its size", "program": "VASP 6.6.1, with our DFT code for the band gap and the permittivities, and pydefect 0.10.1 for the correction", "known_error": "Twenty donors' levels were 0.13 eV from measured ones on average, but the eight deeper than 0.1 eV were 0.3 off and the worst 1.2."}, "notes": ["Charges from +1 to −1 were calculated, in a supercell of 88 atoms whose images lie 9.2 Å apart. There, at one mean-value k-point, away from Γ, VASP relaxed eight defect structures with PBEsol, and then, with r²SCAN, the best at each charge that the defect held. A relaxation stops, often at its first step in the second functional, once it is predicted to gain under 4 meV more in the first or 8 meV in the second, and that gain is counted. One that runs out of steps may have up to 50 meV left. The size correction (after Kumagai and Oba) uses a static permittivity of 9.3 to 17.5 by axis.", "A DX centre isn't ruled out, since the search has missed that deep state of charge −1 in other such donors. Only the nearest neighbours are listed, so longer bonds may be left out.", "A shallow level's depth isn't the hybrid's own, since the model takes its mass and permittivity from the study in r²SCAN.", "The remaining notes are on the crystal's structure and ground state.", "The gap in r²SCAN is typically 20 to 30% too narrow, by our tests."], "structure": {"cell": {"a": 5.478, "c": 19.987}, "sites": [["Mg", "6c", 0, 0, 0.1959], ["B", "18h", 0.1059, 0.8941, 0.5362], ["B", "18h", 0.1078, 0.8922, 0.0676], ["B", "18h", 0.1562, 0.8438, 0.6827], ["N", "6c", 0, 0, 0.3004]], "relaxed_in": "r²SCAN", "starting_structure": "a measured one from the Crystallography Open Database"}, "values": {"host_band_gap_eV": 2.37, "stable_charges": [1, 0], "transition_levels": [{"charges": "+1/0", "above_valence_band_eV": 2.34, "below_conduction_band_eV": 0.03, "kind": "shallow donor"}]}, "ground_state": {"method": "r²SCAN", "program": "our DFT code", "energy_above_hull_meV_per_atom": 0, "magnetic_order": "none"}, "notes_on_the_results": {"notes": ["VASP then ran HSE06 on two of the defect's structures and on the perfect cell, with the atoms held. Those are the states that were stable in r²SCAN or might become so, and the hybrid hasn't tested any other charge. The valence-band top is the perfect cell's highest level, moved by r²SCAN's step from its k-point to the true top, and the gap of 2.4 eV is HSE06's by our DFT code.", "As the Fermi level rises through the gap, the defect's charge goes from +1 to 0. (+1/0) is shallow: no deeper state of its electron was found, and a hydrogen-like model with a calculated band mass of 0.43 free-electron masses binds it by roughly 0.029 eV. No negative state was found to be stable in the gap.", "Counting from the valence-band top, the study from r²SCAN's energies, in the same gap, has (+1/0) shallow, about 0.029 eV from the conduction-band bottom by a hydrogen-like model.", "At a charge of +1, it has 3 B at 1.78 Å, where N had 3 B at 1.52 Å."]}, "run_times": {"this_property": ["Our DFT code, r²SCAN single point (22 atoms, 108 k-points): 7 s on 4 vCPUs (Intel Xeon 6975P-C).", "Our DFT code, HSE06 single point with band energies (22 atoms, 108 k-points, bands at 3 k-points): 1.8 min on 16 vCPUs (Intel Xeon).", "Our DFT code, r²SCAN single point with band energies (22 atoms, 128 k-points, bands at 4 k-points): 5 s on 4 vCPUs (Intel Xeon 6975P-C).", "Our DFT code, r²SCAN DFPT Γ-point phonons, permittivity and Born charges with their ground state (22 atoms, 108 k-points, 108-point k-mesh for the density and further k-points of its own for the field's response): 21 s on 16 vCPUs (AMD EPYC).", "pydefect, finite-size charge corrections, 8 runs: 2 to 3 s each on 4 vCPUs (AMD EPYC), summing to 17 s.", "Its runs, timed or not, include those on the perfect crystal, and the semilocal search for the defect's structures."]}}